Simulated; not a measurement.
{"formula": "SiC", "space_group": "P6_3mc", "property": "point defect", "of": {"defect": "N on C's site", "site": ["C", "2b", "1/3", "2/3", 0.844]}, "method": {"name": "DD-RSH-CAM supercell at one k-point, with the atoms relaxed from where r²SCAN left them after a search in PBEsol, and corrected for its size, with r²SCAN's changes of energy in a larger supercell of 304 atoms", "program": "VASP 6.6.1, with our DFT code for the band gap and the permittivities, and pydefect 0.10.1 for the correction", "known_error": "Seventeen donors' levels were 0.19 eV from measured ones on average, but the six deeper than 0.1 eV were 0.4 off and the worst 1.7; those tests had no larger supercell and no relaxation in the hybrid."}, "notes": ["Only the nearest neighbours are listed, so longer bonds may be left out. An element's sites are numbered in the order in which the structure lists them.", "A shallow level's depth isn't the hybrid's own, since the model takes its mass and permittivity from the study in r²SCAN.", "The remaining notes are on the crystal's structure and ground state.", "The gap in r²SCAN is typically 20 to 30% too narrow, by our tests."], "caution": "Some of these results are doubtful; see the notes after them.", "structure": {"cell": {"a": 3.079, "c": 20.137}, "sites": [["Si", "2a", 0, 0, 0], ["Si", "2b", "1/3", "2/3", 0.1249], ["Si", "2b", "1/3", "2/3", 0.3751], ["Si", "2b", "1/3", "2/3", 0.75], ["C", "2a", 0, 0, 0.0938], ["C", "2b", "1/3", "2/3", 0.2186], ["C", "2b", "1/3", "2/3", 0.4688], ["C", "2b", "1/3", "2/3", 0.844]], "relaxed_in": "r²SCAN", "starting_structure": "a measured one from the Crystallography Open Database"}, "values": {"host_band_gap_eV": 2.89, "stable_charges": [1, 0], "further_charges_may_be_stable": true, "transition_levels": [{"charges": "+1/0", "above_valence_band_eV": 2.83, "below_conduction_band_eV": 0.05, "kind": "shallow donor"}]}, "measured": ["Measured on SiC (6H, P63mc): defect level below the conduction band 125 meV (for N, donor, deeper sites, Hall effect).", "Measured on SiC (6H, P63mc): defect level below the conduction band 0.081 eV (for N, donor).", "Measured on SiC (6H, P63mc): defect level below the conduction band 81 meV (for N, donor, ground state, h site).", "Measured on SiC (6H, P63mc): defect level below the conduction band 142.4 meV (for N, donor, k2 site).", "Measured on SiC (4H, P63mc): defect level below the conduction band 0.033 eV (for N, donor, shallow h site)."], "ground_state": {"method": "r²SCAN", "program": "our DFT code", "energy_above_hull_meV_per_atom": 0, "magnetic_order": "none"}, "notes_on_the_results": {"notes": ["Charges from +1 to −1 were calculated, in a supercell of 144 atoms whose images lie 9.2 Å apart. There, at one mean-value k-point, away from Γ, VASP relaxed 27 defect structures with PBEsol, and then, with r²SCAN, the best at each charge that the defect held. A relaxation stops, often at its first step in the second functional, once it is predicted to gain under 4 meV more in the first or 8 meV in the second, and that gain is counted. One that runs out of steps may have up to 50 meV left. The size correction (after Kumagai and Oba) uses a static permittivity of 9.8 to 10.1 by axis. Each of three sites of C had its own search through the charges. The numbers here are for the site C4, on which the defect costs least in r²SCAN, to within 0.05 eV, at a charge of +1. Of the four sites that C has, only three were calculated.", "VASP then relaxed the perfect cell and two of the defect's structures in DD-RSH-CAM, on the same lattice. The perfect cell's atoms hardly moved. The valence-band top is the perfect cell's highest level, moved by r²SCAN's step from its k-point to the true top, and the gap of 2.9 eV is DD-RSH-CAM's by our DFT code. DD-RSH-CAM's share of exact exchange falls from 100% at short range to 15% at long range, which is the inverse of the crystal's electronic permittivity, and is half way between at 0.3 Å.", "With r²SCAN, VASP also relaxed the states that are stable or nearly so in a larger supercell, of 304 atoms whose images lie 13.4 Å apart, and corrected them likewise. That changed their energies by −0.01 eV at +1. DD-RSH-CAM wasn't run in that cell, and its energies at those charges are given the same changes.", "As the Fermi level rises through the gap, the defect's charge goes from +1 to 0. (+1/0) is shallow: no deeper state of its electron was found, and a hydrogen-like model with a calculated band mass of 0.38 free-electron masses binds it by roughly 0.053 eV. No negative state was found to be stable in the gap.", "Counting from the valence-band top, the study from r²SCAN's energies, in HSE06's gap of 2.7 eV, has (+1/0) shallow, about 0.053 eV from the conduction-band bottom by a hydrogen-like model.", "At a charge of +1, it has 4 Si at 1.91 Å, where C had 4 Si at 1.89 Å.", "The defect's own relaxation in DD-RSH-CAM gained 0.00 eV at +1 and 0.03 eV at 0.", "At a charge of −1 the extra electrons spread widely from each of the search's usual starting structures that settled in PBEsol, whose conduction band lies too low. So four distorted starting structures were relaxed again at a k-point where that band lies 0.39 eV higher. The lowest structure that kept those electrons localised gave no such state back at the usual k-point, with its atoms held. A DX centre isn't ruled out.", "The levels on the other sites are only for information, and are from r²SCAN's energies in the first supercell, counted from HSE06's valence-band top. On C3 it costs 0.01 eV more in mid-gap, and has (+1/0) shallow, about 0.053 eV from the conduction-band bottom by a hydrogen-like model. On C2 it costs 0.09 eV more in mid-gap, and has (+1/0) shallow, about 0.053 eV from the conduction-band bottom by a hydrogen-like model.", "The remaining notes are on the crystal's structure and ground state.", "One structure of this formula that might lie lower, SiC (a second form in space group R3m, with 98 atoms in its primitive cell), went uncalculated, so the energy above the hull may be too low."]}, "run_times": {"this_property": ["Our DFT code, r²SCAN DFPT permittivity and Born charges with their ground state (16 atoms, 128 k-points, further k-points of its own for the field's response): 10 s on 16 vCPUs (AMD EPYC).", "Our DFT code, RPA@r²SCAN dielectric matrix at one q-point with its ground state (16 atoms, 9 k-points, 690 empty bands, 150 eV screening cutoff): 20 s on 16 vCPUs (AMD EPYC).", "Our DFT code, DD-RSH-CAM single point (16 atoms, 128 k-points): 38 s on 16 vCPUs (AMD EPYC).", "Our DFT code, r²SCAN single point (16 atoms, 128 k-points): 8 s on 4 vCPUs (AMD EPYC).", "Our DFT code, HSE06 single point (16 atoms, 128 k-points): 29 s on 16 vCPUs (AMD EPYC).", "Our DFT code, r²SCAN single point with band energies (16 atoms, 200 k-points, bands at 4 k-points): 8 s on 4 vCPUs (AMD EPYC).", "Our DFT code, r²SCAN DFPT Γ-point phonons, permittivity and Born charges with their ground state (16 atoms, 128 k-points, further k-points of its own for the field's response): 30 s on 16 vCPUs (AMD EPYC).", "pydefect, finite-size charge corrections, 30 runs: 2 to 4 s each on 4 vCPUs (AMD EPYC), summing to 97 s.", "Its runs, timed or not, include those on the perfect crystal, and the semilocal search for the defect's structures."]}}